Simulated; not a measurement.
{"formula": "Ba2LuTaO6", "space_group": "Fm-3m", "property": "vacancy", "of": {"defect": "Ba vacancy", "charge": 0}, "method": {"name": "r²SCAN supercell, relaxed in a fixed cell", "program": "dft", "known_error": "In 25 pure metals the vacancy's energy was 0.3 eV from the measured one on average and up to 1.1 eV off, and five vacancies other than O's in compounds with a gap were 0.2 to 1.1 eV too low; no alloy or metallic compound was checked, and of magnetic compounds only two oxides, whose O vacancies were 0.3 and 0.9 eV too high."}, "notes": ["It is in a supercell of 60 atoms that repeats every 10.3 Å.", "In the compound the chemical potential of Ba is at most its element's, and wherever it is lower, the vacancy costs less by as much.", "Only the neutral defect was calculated, though in a crystal with a gap a charged one may cost less.", "The values leave out spin–orbit coupling.", "The remaining notes are on the crystal's structure and ground state.", "In a wide-gap oxide of Ti, V, Nb, Ta, Mo or W, the gap in r²SCAN is typically 0 to 15% below the measured edge of absorption, by our tests.", "With spin–orbit coupling a gap in r²SCAN is usually too narrow, so it needn't be nearer the real one than the gap without."], "caution": "Some of these results are doubtful; see the notes after them.", "structure": {"cell": {"a": 8.385}, "sites": [["Ba", "8c", 0.25, 0.25, 0.25], ["Lu", "4a", 0, 0, 0], ["Ta", "4b", 0.5, 0.5, 0.5], ["O", "24e", 0.2621, 0, 0]], "relaxed_in": "r²SCAN", "starting_structure": "a calculated one from the Materials Project"}, "values": {"formation_energy_with_its_atom_put_in_its_element_eV": 9.29, "the_same_with_no_atom_moved_eV": 10.39, "element_as": "bcc Ba (space group Im-3m)", "change_of_net_moment_muB": 0.0}, "ground_state": {"method": "r²SCAN", "program": "dft", "energy_above_hull_meV_per_atom": 0, "magnetic_order": "none"}, "notes_on_the_results": {"notes": ["Relaxing moves the nearest atoms: 12 O by 0.12 Å outwards.", "The crystal's gap in r²SCAN is 3.96 eV, and the vacancy leaves 2.0 holes in the valence band or near it. Electrons or holes crowd the band of so small a cell, and an estimate of that, 0.13 eV, has been taken off the energy. Even so, the vacancy's energy can lie 0.5 eV from a lone one's.", "Many real oxides, nitrides and halides trap a hole on one or two anions beside a cation's vacancy, and a functional without exact exchange tends to spread it. So such a vacancy's empty levels may lie much deeper in the gap, and nothing here shows that it is a shallow acceptor.", "A learned potential (PET-OMat) gave DFT its first guess, and found no other low minimum by pushing the atoms around this vacancy. Two further starting structures for DFT had a new bond between two of the vacancy's anions. Those gave no clearly lower form. Also relaxed: the same site from a starting structure with bonded anions, 0.67 eV higher (its largest move is O's 0.84 Å and its shortest new contact is O–O at 1.51 Å); the same site from a starting structure with bonded anions, 0.92 eV higher (its largest move is O's 1.72 Å and its shortest new contact is O–O at 1.50 Å)."]}, "run_times": {"this_property": ["The learned potential PET-OMat, relaxations of a supercell with a vacancy (59 atoms, 1 defect position): 39 s on 16 vCPUs (AMD EPYC).", "r²SCAN relaxation in a fixed cell, 4 runs (8 k-points): from 26 s (60 atoms, 5 steps) to 53 s (59 atoms, 10 steps) on 16 vCPUs (Intel Xeon), summing to 2.6 min.", "r²SCAN single point, 7 runs (59 atoms): from 34 s to 76 s (both of those: 8 k-points, spin-polarised) on 16 vCPUs (Intel Xeon), summing to 6.2 min.", "r²SCAN single point, 3 runs: from 13 s (10 atoms, 48 k-points) to 87 s (59 atoms, 8 k-points) on 4 vCPUs (Intel Xeon), summing to 2.0 min.", "Together these used 2.6 vCPU-hours.", "Its runs, timed or not, include those on the perfect crystal, but not any shared ones behind its element's energy."]}}